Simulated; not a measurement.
{"material": "YRh on AlN(000-1)", "family": "contacts to nitride semiconductors", "design": {"semiconductor": "AlN", "face": "(000-1)", "contact": "YRh"}, "name": "YRh on AlN(000-1)", "semiconductor": "AlN", "semiconductor_face": "(000-1)", "contact": "YRh", "contact_structure": "relaxed from COD 2310893", "contact_space_group": "Pm-3m", "spin": "none, so any magnetic order is left out", "terminating_element": null, "segregated_element": null, "method": "Periodic cells of alternating semiconductor and contact, each with two interfaces and its own orientation of the contact, which takes the strain. The learned potential PET-MAD chose each cell's endings and arrangement. Our DFT code then relaxed all but the semiconductor's middle in r²SCAN (PAW, 480 eV). A barrier joins r²SCAN's Fermi level to the bulk's HSE06 band edges through the electrostatic potential in that middle, with spin–orbit coupling in the valence edge. It is the named face's, and the interface energy is the mean of that face's and the opposite one's. The interface energy is against the bulk semiconductor and the strained contact, whose strain energy is the learned potential's, at the chemical potentials given, which are in the middle of any range that is left free, and against the pure element for any added atoms. That with no reservoir has each cell at the potentials that favour it least, of those that the two crystals allow. A relaxation has settled once its forces are under 0.12 eV/Å and the next step promises under 0.03 eV, or once they are under 0.35 eV/Å and two steps have gained under 0.03 eV.", "check_against_measurements": {"summary": "This method failed its comparison with measurements on such contacts. Against published electron barriers of 13 contacts on GaN and AlN, it was 1.16 eV off (root mean square), though studies of n-type and p-type layers differ by more than that among themselves. Within one study, the difference between two contacts was 1.00 eV off, which is worse than the 0.42 eV of predicting none. AlGaN₂, BN, most compounds and interface energies are unchecked. That comparison came before the search was made to favour stoichiometric faces, and a rerun of most of its cases was still worse than predicting none. The calculated gaps of GaN and AlN are 3.15 and 5.61 eV, against a measured 3.43 (Liu et al., MRS Proceedings) and 6.02 (Physical Review B 82, 075208, 2010). So these values are this method's, and aren't known to be a real contact's.", "properties": {}}, "notes": ["on this polar face the barrier is rough, as the potential's slope in the semiconductor's middle is followed in a straight line to the face", "every interface is clean and at 0 K; the search lets the outer 3 to 4 Å of each crystal mix, which for a reactive metal can take up most or all of the contact, as that may be only 11 Å thick", "the search is short and can miss the lowest arrangement, and the barriers have no image lowering or band bending", "the k-mesh is shifted to leave out the zone's centre, so states at a band's very edge aren't sampled; a negative barrier means that the Fermi level lies in the band, and its size is rough", "VASP supplied the band edges' small steps from the k-mesh to the true extrema, and the spin–orbit shift", "in choosing the cells, any more or less N than a stoichiometric face has was priced at whichever end of the semiconductor's range of chemical potentials favours it least", "the search could add or remove outer atoms, so the element that meets the contact needn't be the one that usually ends this face"], "caution": "Some of these results are doubtful; see the notes after them.", "electron_barrier_eV": 2.76, "hole_barrier_eV": 2.85, "hse06_band_gap_eV": 5.61, "interface_energy_J_per_m2": 1.62, "interface_energy_with_no_reservoir_J_per_m2": 1.9, "values_are": "means over the cells", "cells_without_a_result": 0, "barrier_standard_error_eV": 0.19, "barrier_standard_error_is": "from the 0.27 eV by which such a contact's cells usually scatter", "chemical_potentials_against_the_elements_eV": {"Al": -1.63, "N": -1.63, "Y": -0.89, "Rh": -0.89}, "cells": [{"contact_face": "(111)", "contact_strains_percent": [-1.8, -1.8], "area_angstrom2": 58.5, "formula": "Al63N63Rh18Y21", "electron_barrier_eV": 2.77, "hole_barrier_eV": 2.84, "interface_energy_J_per_m2": 1.53, "rough_electron_barrier_at_the_opposite_face_eV": 1.8, "k_mesh": [4, 4, 1], "largest_force_eV_per_angstrom": 0.117, "relaxation_settled": true, "thickest_mixed_layer_angstrom": 1.6, "contact_atoms": 39, "contact_atoms_over_3.6_angstrom_from_the_semiconductors": 26, "structure_from_the_learned_potential": {"lattice_angstrom": [[6.212, 5.38, 0.0], [-7.765, 2.69, 0.0], [2.448, 2.939, 36.794]], "species": ["Rh", "Rh", "Rh", "Y", "Y", "Y", "Rh", "Rh", "Rh", "Al", "Y", "Y", "Al", "Al", "Al", "Al", "Al", "Al", "N", "N", "N", "N", "N", "N", "N", "Al", "Al", "Al", "Al", "Al", "Al", "Al", "N", "N", "N", "N", "N", "N", "N", "Al", "Al", "Al", "Al", "Al", "Al", "Al", "N", "N", "N", "N", "N", "N", "N", "Al", "Al", "Al", "Al", "Al", "Al", "Al", "N", "N", "N", "N", "N", "N", "N", "Al", "Al", "Al", "Al", "Al", "Al", "Al", "N", "N", "N", "N", "N", "N", "N", "Al", "Al", "Al", "Al", "Al", "Al", "Al", "N", "N", "N", "N", "N", "N", "N", "Al", "Al", "Al", "Al", "Al", "Al", "Al", "N", "N", "N", "N", "N", "N", "N", "Al", "Al", "Al", "Al", "Al", "Al", "Al", "N", "N", "N", "N", "N", "N", "N", "Al", "Al", "Al", "Al", "Al", "Al", "Al", "N", "N", "N", "N", "N", "N", "N", "Y", "Y", "Y", "Y", "Rh", "Rh", "Rh", "Y", "Y", "Y", "Rh", "Rh", "Rh", "Y", "Y", "Y", "Rh", "Rh", "Rh", "Y", "Y", "Y", "Rh", "Rh", "Rh", "Y", "Y", "Y"], "cartesian_positions_angstrom": [[-0.02, 1.136, -14.845], [-3.18, 4.762, -14.975], [1.509, 5.637, -14.983], [2.138, 2.956, -13.751], [-1.128, 6.299, -13.904], [-2.615, 2.317, -13.636], [-5.246, 2.829, -12.997], [3.947, 4.936, -12.943], [-0.257, 3.76, -12.436], [1.509, 5.747, -12.53], [0.035, 0.843, -12.068], [-3.124, 5.372, -11.01], [-4.714, 2.655, -10.46], [-0.005, 5.295, -10.274], [3.184, 5.389, -10.387], [-1.496, 2.785, -10.243], [-1.536, 8.033, -9.348], [1.477, 2.81, -10.167], [-6.234, 3.646, -9.682], [1.562, 6.254, -9.75], [-3.147, 3.47, -9.739], [-1.484, 6.256, -9.64], [3.049, 3.64, -9.689], [-1.506, 0.94, -9.677], [-0.021, 3.608, -9.452], [-3.126, 3.583, -7.844], [1.547, 6.269, -7.82], [-6.1, 3.655, -7.696], [-1.555, 6.121, -7.718], [3.124, 3.604, -7.803], [-1.654, 0.981, -7.704], [0.01, 3.588, -7.615], [-4.637, 2.668, -7.189], [-1.554, 8.069, -7.358], [1.591, 2.711, -7.132], [-3.134, 5.349, -7.18], [3.088, 5.384, -7.184], [0.03, 5.389, -7.124], [-1.585, 2.726, -7.135], [-4.643, 2.677, -5.27], [-3.121, 5.368, -5.268], [-1.57, 2.703, -5.238], [0.017, 5.393, -5.233], [-0.001, -0.003, -5.287], [1.569, 2.696, -5.233], [3.097, 5.374, -5.266], [-6.217, 3.572, -4.723], [3.112, 3.59, -4.679], [-3.116, 3.589, -4.674], [-1.561, 6.284, -4.719], [-1.545, 0.89, -4.721], [0.0, 3.587, -4.69], [1.564, 6.279, -4.676], [-6.212, 3.586, -2.781], [3.106, 3.586, -2.781], [-3.106, 3.586, -2.781], [-1.553, 6.276, -2.781], [-1.553, 0.897, -2.781], [0.0, 3.586, -2.781], [1.553, 6.276, -2.781], [-4.659, 2.69, -2.193], [-3.106, 5.38, -2.193], [-1.553, 2.69, -2.193], [0.0, 5.38, -2.193], [0.0, 0.0, -2.193], [1.553, 2.69, -2.193], [3.106, 5.38, -2.193], [-4.659, 2.69, -0.294], [-3.106, 5.38, -0.294], [-1.553, 2.69, -0.294], [0.0, 5.38, -0.294], [0.0, 0.0, -0.294], [1.553, 2.69, -0.294], [3.106, 5.38, -0.294], [-6.212, 3.586, 0.294], [3.106, 3.586, 0.294], [-3.106, 3.586, 0.294], [-1.553, 6.276, 0.294], [-1.553, 0.897, 0.294], [0.0, 3.586, 0.294], [1.553, 6.276, 0.294], [-6.212, 3.586, 2.193], [3.106, 3.586, 2.193], [-3.106, 3.586, 2.193], [-1.553, 6.276, 2.193], [-1.553, 0.897, 2.193], [0.0, 3.586, 2.193], [1.553, 6.276, 2.193], [-4.659, 2.69, 2.781], [-3.106, 5.38, 2.781], [-1.553, 2.69, 2.781], [0.0, 5.38, 2.781], [0.0, 0.0, 2.781], [1.553, 2.69, 2.781], [3.106, 5.38, 2.781], [-4.66, 2.696, 4.672], [-3.106, 5.38, 4.671], [-1.55, 2.692, 4.678], [0.002, 5.383, 4.672], [0.002, -0.004, 4.674], [1.554, 2.686, 4.672], [3.105, 5.375, 4.676], [-6.215, 3.585, 5.29], [3.105, 3.576, 5.284], [-3.109, 3.591, 5.281], [-1.556, 6.271, 5.287], [-1.551, 0.892, 5.268], [0.008, 3.592, 5.276], [1.554, 6.284, 5.274], [-1.553, 0.885, 7.148], [1.56, 6.296, 7.155], [0.021, 3.599, 7.159], [-3.108, 3.599, 7.166], [3.096, 3.561, 7.173], [-1.557, 6.27, 7.176], [-6.223, 3.585, 7.184], [-1.542, 2.694, 7.714], [3.098, 5.362, 7.733], [0.016, 5.4, 7.777], [-1.565, 8.055, 7.784], [-4.655, 2.707, 7.796], [1.541, 2.679, 7.812], [-3.106, 5.379, 7.824], [-1.492, 2.682, 9.556], [3.107, 5.309, 9.592], [0.093, 5.447, 9.649], [6.159, 5.366, 9.671], [-4.684, 2.75, 9.682], [-3.146, 5.392, 9.725], [1.508, 2.651, 9.73], [-1.61, 0.914, 10.23], [-0.024, 3.648, 10.301], [1.642, 6.322, 10.324], [3.059, 3.571, 10.337], [-6.272, 3.538, 10.35], [-3.024, 3.553, 10.359], [-1.515, 6.253, 10.401], [-3.027, 1.669, 11.871], [-1.378, 4.52, 11.945], [-6.736, 2.547, 12.512], [2.436, 3.758, 12.629], [4.417, 5.66, 14.0], [-4.86, 4.082, 14.043], [0.021, 5.2, 14.076], [0.16, 2.35, 14.811], [-2.704, 5.822, 14.88], [1.98, 6.833, 14.965], [2.391, 4.057, 15.842], [-0.696, 7.714, 15.822], [-2.238, 3.22, 16.011], [-4.892, 4.127, 16.878], [4.501, 5.842, 16.895], [-0.14, 5.019, 16.93], [1.911, 6.788, 17.926], [-2.765, 5.878, 17.891], [0.322, 2.313, 17.873], [2.42, 4.084, 18.891], [-2.252, 3.199, 18.89], [-0.69, 7.698, 18.887], [-4.843, 4.068, 19.94], [4.476, 5.896, 19.936], [-0.172, 5.017, 19.965], [1.923, 6.716, 20.917], [-2.77, 5.885, 20.902], [0.338, 2.365, 20.919]]}, "structure_relaxed_in_r2scan": {"lattice_angstrom": [[6.212, 5.38, 0.0], [-7.765, 2.69, 0.0], [2.492, 2.925, 36.852]], "species": ["Rh", "Rh", "Rh", "Y", "Y", "Y", "Rh", "Rh", "Rh", "Al", "Y", "Y", "Al", "Al", "Al", "Al", "Al", "Al", "N", "N", "N", "N", "N", "N", "N", "Al", "Al", "Al", "Al", "Al", "Al", "Al", "N", "N", "N", "N", "N", "N", "N", "Al", "Al", "Al", "Al", "Al", "Al", "Al", "N", "N", "N", "N", "N", "N", "N", "Al", "Al", "Al", "Al", "Al", "Al", "Al", "N", "N", "N", "N", "N", "N", "N", "Al", "Al", "Al", "Al", "Al", "Al", "Al", "N", "N", "N", "N", "N", "N", "N", "Al", "Al", "Al", "Al", "Al", "Al", "Al", "N", "N", "N", "N", "N", "N", "N", "Al", "Al", "Al", "Al", "Al", "Al", "Al", "N", "N", "N", "N", "N", "N", "N", "Al", "Al", "Al", "Al", "Al", "Al", "Al", "N", "N", "N", "N", "N", "N", "N", "Al", "Al", "Al", "Al", "Al", "Al", "Al", "N", "N", "N", "N", "N", "N", "N", "Y", "Y", "Y", "Y", "Rh", "Rh", "Rh", "Y", "Y", "Y", "Rh", "Rh", "Rh", "Y", "Y", "Y", "Rh", "Rh", "Rh", "Y", "Y", "Y", "Rh", "Rh", "Rh", "Y", "Y", "Y"], "cartesian_positions_angstrom": [[-0.006, 1.156, -14.878], [-3.172, 4.793, -15.01], [1.509, 5.668, -14.997], [2.163, 2.985, -13.763], [-1.136, 6.342, -13.923], [-2.63, 2.35, -13.667], [-5.248, 2.843, -12.993], [3.926, 4.973, -12.935], [-0.272, 3.804, -12.487], [1.509, 5.78, -12.559], [0.026, 0.901, -12.111], [-3.12, 5.385, -10.996], [-4.722, 2.668, -10.47], [-0.005, 5.288, -10.292], [3.186, 5.388, -10.407], [-1.492, 2.796, -10.273], [-1.537, 8.031, -9.392], [1.474, 2.815, -10.23], [-6.232, 3.646, -9.666], [1.56, 6.256, -9.759], [-3.148, 3.47, -9.734], [-1.473, 6.251, -9.625], [3.042, 3.645, -9.683], [-1.512, 0.944, -9.668], [-0.014, 3.607, -9.45], [-3.124, 3.582, -7.859], [1.544, 6.269, -7.841], [-6.106, 3.658, -7.729], [-1.55, 6.125, -7.739], [3.12, 3.604, -7.82], [-1.651, 0.982, -7.734], [0.014, 3.585, -7.635], [-4.643, 2.671, -7.185], [-1.558, 8.069, -7.342], [1.591, 2.707, -7.119], [-3.131, 5.352, -7.174], [3.089, 5.387, -7.18], [0.029, 5.387, -7.117], [-1.583, 2.724, -7.127], [-4.647, 2.679, -5.282], [-3.12, 5.369, -5.277], [-1.57, 2.7, -5.247], [0.015, 5.393, -5.242], [-0.002, -0.003, -5.314], [1.568, 2.692, -5.242], [3.098, 5.376, -5.278], [-6.219, 3.571, -4.706], [3.112, 3.592, -4.67], [-3.116, 3.589, -4.666], [-1.56, 6.285, -4.704], [-1.544, 0.889, -4.706], [-0.0, 3.588, -4.677], [1.565, 6.28, -4.667], [-6.212, 3.586, -2.781], [3.106, 3.586, -2.781], [-3.106, 3.586, -2.781], [-1.553, 6.276, -2.781], [-1.553, 0.897, -2.781], [0.0, 3.586, -2.781], [1.553, 6.276, -2.781], [-4.659, 2.69, -2.193], [-3.106, 5.38, -2.193], [-1.553, 2.69, -2.193], [0.0, 5.38, -2.193], [0.0, 0.0, -2.193], [1.553, 2.69, -2.193], [3.106, 5.38, -2.193], [-4.659, 2.69, -0.294], [-3.106, 5.38, -0.294], [-1.553, 2.69, -0.294], [0.0, 5.38, -0.294], [0.0, 0.0, -0.294], [1.553, 2.69, -0.294], [3.106, 5.38, -0.294], [-6.212, 3.586, 0.294], [3.106, 3.586, 0.294], [-3.106, 3.586, 0.294], [-1.553, 6.276, 0.294], [-1.553, 0.897, 0.294], [0.0, 3.586, 0.294], [1.553, 6.276, 0.294], [-6.212, 3.586, 2.193], [3.106, 3.586, 2.193], [-3.106, 3.586, 2.193], [-1.553, 6.276, 2.193], [-1.553, 0.897, 2.193], [0.0, 3.586, 2.193], [1.553, 6.276, 2.193], [-4.659, 2.69, 2.781], [-3.106, 5.38, 2.781], [-1.553, 2.69, 2.781], [0.0, 5.38, 2.781], [0.0, 0.0, 2.781], [1.553, 2.69, 2.781], [3.106, 5.38, 2.781], [-4.662, 2.696, 4.683], [-3.107, 5.38, 4.68], [-1.552, 2.691, 4.69], [-0.0, 5.383, 4.683], [-0.0, -0.004, 4.685], [1.552, 2.685, 4.683], [3.104, 5.375, 4.688], [-6.218, 3.585, 5.278], [3.104, 3.575, 5.27], [-3.109, 3.592, 5.265], [-1.558, 6.271, 5.273], [-1.552, 0.892, 5.257], [0.008, 3.592, 5.264], [1.552, 6.284, 5.26], [-1.555, 0.884, 7.157], [1.557, 6.296, 7.159], [0.019, 3.599, 7.167], [-3.109, 3.6, 7.167], [3.093, 3.558, 7.178], [-1.56, 6.27, 7.18], [-6.227, 3.586, 7.192], [-1.547, 2.696, 7.686], [3.094, 5.36, 7.701], [0.013, 5.401, 7.749], [-1.568, 8.052, 7.76], [-4.655, 2.708, 7.763], [1.539, 2.68, 7.786], [-3.107, 5.378, 7.799], [-1.502, 2.679, 9.548], [3.102, 5.311, 9.578], [0.084, 5.441, 9.643], [6.155, 5.364, 9.675], [-4.69, 2.75, 9.669], [-3.145, 5.39, 9.726], [1.504, 2.654, 9.738], [-1.616, 0.913, 10.177], [-0.032, 3.642, 10.252], [1.637, 6.32, 10.259], [3.06, 3.574, 10.296], [-6.273, 3.536, 10.303], [-3.027, 3.552, 10.317], [-1.518, 6.25, 10.363], [-3.064, 1.664, 11.872], [-1.367, 4.513, 11.957], [-6.74, 2.551, 12.53], [2.539, 3.748, 12.65], [4.458, 5.681, 13.991], [-4.788, 4.067, 14.001], [0.083, 5.223, 14.039], [0.215, 2.366, 14.81], [-2.648, 5.833, 14.896], [2.027, 6.846, 14.96], [2.448, 4.067, 15.88], [-0.651, 7.729, 15.85], [-2.189, 3.225, 16.034], [-4.851, 4.13, 16.875], [4.552, 5.859, 16.906], [-0.092, 5.037, 16.936], [1.955, 6.796, 17.956], [-2.71, 5.897, 17.911], [0.37, 2.334, 17.899], [2.478, 4.096, 18.914], [-2.216, 3.222, 18.898], [-0.642, 7.719, 18.921], [-4.799, 4.09, 19.968], [4.532, 5.917, 19.968], [-0.12, 5.027, 19.968], [1.975, 6.727, 20.952], [-2.72, 5.897, 20.928], [0.374, 2.393, 20.947]]}}, {"contact_face": "(111)", "contact_strains_percent": [-3.6, -3.6], "area_angstrom2": 75.2, "formula": "Al81N81Rh25Y27", "electron_barrier_eV": 2.74, "hole_barrier_eV": 2.86, "interface_energy_J_per_m2": 1.71, "rough_electron_barrier_at_the_opposite_face_eV": 2.29, "k_mesh": [4, 4, 1], "largest_force_eV_per_angstrom": 0.098, "relaxation_settled": true, "thickest_mixed_layer_angstrom": 1.7, "contact_atoms": 52, "contact_atoms_over_3.6_angstrom_from_the_semiconductors": 36, "structure_from_the_learned_potential": {"lattice_angstrom": [[9.318, 0.0, 0.0], [4.659, 8.069, 0.0], [-0.696, -3.49, 36.867]], "species": ["Rh", "Rh", "Rh", "Rh", "Y", "Y", "Y", "Y", "Rh", "Rh", "Rh", "Al", "Rh", "Rh", "Y", "Y", "Al", "Al", "Al", "Al", "Al", "Al", "Al", "N", "N", "N", "N", "N", "N", "N", "N", "N", "Al", "Al", "Al", "Al", "Al", "Al", "Al", "Al", "Al", "Al", "N", "N", "N", "N", "N", "N", "N", "N", "N", "Al", "Al", "Al", "Al", "Al", "Al", "Al", "Al", "Al", "N", "N", "N", "N", "N", "N", "N", "N", "N", "Al", "Al", "Al", "Al", "Al", "Al", "Al", "Al", "Al", "N", "N", "N", "N", "N", "N", "N", "N", "N", "Al", "Al", "Al", "Al", "Al", "Al", "Al", "Al", "Al", "N", "N", "N", "N", "N", "N", "N", "N", "N", "Al", "Al", "Al", "Al", "Al", "Al", "Al", "Al", "Al", "N", "N", "N", "N", "N", "N", "N", "N", "N", "Al", "Al", "Al", "Al", "Al", "Al", "Al", "Al", "Al", "N", "N", "N", "N", "N", "N", "N", "N", "N", "Al", "Al", "Al", "Al", "Al", "Al", "Al", "Al", "Al", "N", "N", "N", "N", "N", "N", "N", "N", "N", "Al", "Al", "Al", "Al", "Al", "Al", "Al", "Al", "Al", "N", "N", "N", "N", "N", "N", "N", "N", "N", "Y", "Y", "Y", "Y", "Y", "Rh", "Rh", "Rh", "Rh", "Y", "Y", "Y", "Y", "Rh", "Rh", "Rh", "Rh", "Y", "Y", "Y", "Y", "Rh", "Rh", "Rh", "Rh", "Y", "Y", "Y", "Y", "Rh", "Rh", "Rh", "Rh", "Y", "Y", "Y", "Y"], "cartesian_positions_angstrom": [[5.209, 0.767, -15.016], [7.528, 4.771, -15.03], [2.884, 4.808, -14.901], [0.497, 0.741, -14.861], [12.007, 7.445, -13.846], [7.587, 7.54, -13.818], [10.031, 3.496, -13.648], [5.054, 3.372, -13.65], [7.528, 2.188, -12.982], [5.33, 6.036, -12.928], [9.7, 6.12, -12.864], [7.56, 4.746, -12.601], [2.716, 1.962, -12.474], [5.1, 0.829, -12.278], [0.343, 0.586, -12.009], [3.104, 5.346, -10.97], [7.741, 2.715, -10.42], [6.174, 5.446, -10.345], [3.149, 0.057, -10.346], [9.298, 5.43, -10.354], [4.669, 2.61, -10.282], [1.609, 2.679, -10.24], [6.226, 0.01, -10.238], [9.331, 3.591, -9.737], [6.198, 3.605, -9.723], [7.742, 6.326, -9.712], [10.826, 6.313, -9.687], [3.152, 3.51, -9.659], [1.528, 0.868, -9.633], [7.778, 0.925, -9.629], [4.684, 6.259, -9.574], [4.674, 0.873, -9.607], [13.95, 8.024, -9.28], [6.216, 3.594, -7.799], [9.315, 3.604, -7.806], [10.873, 6.26, -7.802], [7.767, 6.279, -7.794], [3.118, 3.592, -7.778], [4.666, 0.89, -7.714], [4.651, 6.114, -7.678], [1.654, 0.951, -7.664], [7.658, 0.976, -7.661], [13.968, 8.065, -7.312], [9.314, 5.382, -7.203], [10.869, 2.72, -7.178], [7.766, 2.734, -7.17], [4.673, 2.695, -7.174], [6.245, 5.357, -7.156], [12.391, 5.352, -7.143], [7.785, 8.055, -7.15], [10.861, 8.049, -7.151], [-0.002, -0.005, -5.277], [10.869, 2.71, -5.261], [12.405, 5.368, -5.248], [7.777, 8.057, -5.243], [4.665, 2.695, -5.262], [6.231, 5.37, -5.253], [10.863, 8.055, -5.246], [7.767, 2.714, -5.256], [9.319, 5.381, -5.284], [7.771, 0.897, -4.721], [9.319, 3.593, -4.687], [10.865, 6.271, -4.679], [1.546, 0.895, -4.723], [3.108, 3.579, -4.679], [4.659, 6.278, -4.718], [4.66, 0.899, -4.684], [6.212, 3.585, -4.676], [7.77, 6.271, -4.682], [7.765, 0.897, -2.781], [9.318, 3.586, -2.781], [10.871, 6.276, -2.781], [1.553, 0.897, -2.781], [3.106, 3.586, -2.781], [4.659, 6.276, -2.781], [4.659, 0.897, -2.781], [6.212, 3.586, -2.781], [7.765, 6.276, -2.781], [0.0, 0.0, -2.193], [10.871, 2.69, -2.193], [12.424, 5.38, -2.193], [7.765, 8.069, -2.193], [4.659, 2.69, -2.193], [6.212, 5.38, -2.193], [10.871, 8.069, -2.193], [7.765, 2.69, -2.193], [9.318, 5.38, -2.193], [0.0, 0.0, -0.294], [10.871, 2.69, -0.294], [12.424, 5.38, -0.294], [7.765, 8.069, -0.294], [4.659, 2.69, -0.294], [6.212, 5.38, -0.294], [10.871, 8.069, -0.294], [7.765, 2.69, -0.294], [9.318, 5.38, -0.294], [7.765, 0.897, 0.294], [9.318, 3.586, 0.294], [10.871, 6.276, 0.294], [1.553, 0.897, 0.294], [3.106, 3.586, 0.294], [4.659, 6.276, 0.294], [4.659, 0.897, 0.294], [6.212, 3.586, 0.294], [7.765, 6.276, 0.294], [7.765, 0.897, 2.193], [9.318, 3.586, 2.193], [10.871, 6.276, 2.193], [1.553, 0.897, 2.193], [3.106, 3.586, 2.193], [4.659, 6.276, 2.193], [4.659, 0.897, 2.193], [6.212, 3.586, 2.193], [7.765, 6.276, 2.193], [0.0, 0.0, 2.781], [10.871, 2.69, 2.781], [12.424, 5.38, 2.781], [7.765, 8.069, 2.781], [4.659, 2.69, 2.781], [6.212, 5.38, 2.781], [10.871, 8.069, 2.781], [7.765, 2.69, 2.781], [9.318, 5.38, 2.781], [-0.001, -0.001, 4.681], [10.873, 2.686, 4.671], [12.43, 5.382, 4.672], [7.763, 8.075, 4.671], [4.659, 2.692, 4.674], [6.206, 5.38, 4.672], [10.878, 8.071, 4.673], [7.765, 2.683, 4.673], [9.32, 5.381, 4.674], [7.768, 0.893, 5.3], [9.32, 3.578, 5.26], [10.881, 6.278, 5.269], [1.549, 0.895, 5.296], [3.103, 3.59, 5.284], [4.658, 6.278, 5.304], [4.662, 0.896, 5.274], [6.213, 3.585, 5.276], [7.754, 6.281, 5.26], [9.315, 3.572, 7.133], [7.744, 6.285, 7.133], [10.89, 6.284, 7.149], [4.672, 0.903, 7.156], [6.214, 3.577, 7.16], [3.106, 3.593, 7.171], [1.546, 0.895, 7.189], [4.657, 6.277, 7.203], [7.764, 0.893, 7.201], [9.312, 5.384, 7.659], [3.118, 0.007, 7.765], [4.651, 2.695, 7.768], [7.774, 2.696, 7.774], [6.214, 5.366, 7.783], [10.87, 2.693, 7.792], [10.863, 8.058, 7.793], [3.106, 5.378, 7.826], [4.66, 8.068, 7.846], [9.303, 5.399, 9.482], [3.219, 0.031, 9.622], [4.659, 2.71, 9.649], [6.235, 5.269, 9.657], [10.826, 2.748, 9.666], [7.803, 2.724, 9.671], [10.853, 8.012, 9.698], [12.377, 5.378, 9.731], [9.244, 0.032, 9.75], [7.781, 6.271, 10.263], [9.318, 3.678, 10.277], [10.791, 6.22, 10.306], [7.704, 0.931, 10.323], [6.207, 3.513, 10.329], [4.692, 0.96, 10.351], [1.605, 0.882, 10.39], [3.115, 3.564, 10.404], [4.716, 6.248, 10.422], [6.395, 7.135, 11.855], [6.365, 1.72, 12.063], [9.498, 5.179, 12.196], [2.709, 2.02, 12.213], [4.275, 4.979, 12.541], [4.341, 0.066, 13.792], [6.762, 4.032, 13.881], [4.62, 7.752, 13.994], [11.46, 4.037, 14.025], [9.117, 2.53, 14.615], [11.424, 6.826, 14.674], [6.931, 6.611, 14.91], [4.546, 2.606, 14.938], [4.454, 5.322, 15.81], [2.141, 1.31, 15.826], [9.211, 5.273, 15.792], [6.85, 1.303, 15.885], [9.161, 7.998, 16.86], [6.873, 3.97, 16.849], [13.827, 7.995, 16.825], [11.455, 3.997, 16.849], [11.488, 6.688, 17.84], [9.15, 2.614, 17.836], [6.831, 6.664, 17.93], [4.504, 2.636, 17.914], [2.174, 1.302, 18.887], [4.487, 5.316, 18.897], [6.828, 1.279, 18.888], [9.176, 5.325, 18.891], [9.15, 8.008, 19.961], [6.832, 3.987, 19.938], [13.834, 8.003, 19.937], [11.471, 3.99, 19.954], [9.149, 2.593, 20.922], [11.513, 6.7, 20.977], [4.492, 2.624, 20.997], [6.817, 6.691, 20.954]]}, "structure_relaxed_in_r2scan": {"lattice_angstrom": [[9.318, 0.0, 0.0], [4.659, 8.069, 0.0], [-0.811, -3.441, 36.999]], "species": ["Rh", "Rh", "Rh", "Rh", "Y", "Y", "Y", "Y", "Rh", "Rh", "Rh", "Al", "Rh", "Rh", "Y", "Y", "Al", "Al", "Al", "Al", "Al", "Al", "Al", "N", "N", "N", "N", "N", "N", "N", "N", "N", "Al", "Al", "Al", "Al", "Al", "Al", "Al", "Al", "Al", "Al", "N", "N", "N", "N", "N", "N", "N", "N", "N", "Al", "Al", "Al", "Al", "Al", "Al", "Al", "Al", "Al", "N", "N", "N", "N", "N", "N", "N", "N", "N", "Al", "Al", "Al", "Al", "Al", "Al", "Al", "Al", "Al", "N", "N", "N", "N", "N", "N", "N", "N", "N", "Al", "Al", "Al", "Al", "Al", "Al", "Al", "Al", "Al", "N", "N", "N", "N", "N", "N", "N", "N", "N", "Al", "Al", "Al", "Al", "Al", "Al", "Al", "Al", "Al", "N", "N", "N", "N", "N", "N", "N", "N", "N", "Al", "Al", "Al", "Al", "Al", "Al", "Al", "Al", "Al", "N", "N", "N", "N", "N", "N", "N", "N", "N", "Al", "Al", "Al", "Al", "Al", "Al", "Al", "Al", "Al", "N", "N", "N", "N", "N", "N", "N", "N", "N", "Al", "Al", "Al", "Al", "Al", "Al", "Al", "Al", "Al", "N", "N", "N", "N", "N", "N", "N", "N", "N", "Y", "Y", "Y", "Y", "Y", "Rh", "Rh", "Rh", "Rh", "Y", "Y", "Y", "Y", "Rh", "Rh", "Rh", "Rh", "Y", "Y", "Y", "Y", "Rh", "Rh", "Rh", "Rh", "Y", "Y", "Y", "Y", "Rh", "Rh", "Rh", "Rh", "Y", "Y", "Y", "Y"], "cartesian_positions_angstrom": [[5.313, 0.698, -15.178], [7.651, 4.722, -15.096], [3.006, 4.758, -14.974], [0.63, 0.667, -14.936], [12.086, 7.414, -13.924], [7.753, 7.5, -13.84], [10.177, 3.437, -13.692], [5.185, 3.285, -13.656], [7.708, 2.183, -13.007], [5.452, 5.986, -12.951], [9.79, 5.988, -12.912], [7.671, 4.69, -12.653], [2.877, 1.912, -12.447], [5.277, 0.733, -12.428], [0.47, 0.544, -12.075], [3.111, 5.353, -10.938], [7.754, 2.69, -10.44], [6.19, 5.434, -10.372], [3.169, 0.077, -10.364], [9.32, 5.433, -10.38], [4.64, 2.578, -10.326], [1.625, 2.679, -10.29], [6.191, 0.024, -10.263], [9.333, 3.591, -9.74], [6.195, 3.588, -9.751], [7.754, 6.323, -9.735], [10.831, 6.326, -9.669], [3.147, 3.514, -9.64], [1.523, 0.871, -9.635], [7.756, 0.92, -9.616], [4.706, 6.257, -9.572], [4.663, 0.878, -9.55], [13.942, 8.027, -9.319], [6.21, 3.587, -7.834], [9.318, 3.602, -7.831], [10.873, 6.267, -7.807], [7.773, 6.281, -7.824], [3.12, 3.589, -7.787], [4.66, 0.893, -7.705], [4.655, 6.118, -7.702], [1.653, 0.952, -7.705], [7.652, 0.973, -7.69], [13.965, 8.065, -7.306], [9.313, 5.381, -7.196], [10.869, 2.715, -7.168], [7.762, 2.733, -7.168], [4.675, 2.699, -7.152], [6.249, 5.354, -7.161], [12.396, 5.356, -7.135], [7.773, 8.052, -7.136], [10.86, 8.053, -7.126], [-0.003, -0.004, -5.3], [10.868, 2.705, -5.27], [12.409, 5.369, -5.256], [7.771, 8.057, -5.249], [4.665, 2.697, -5.264], [6.231, 5.367, -5.269], [10.865, 8.057, -5.246], [7.767, 2.712, -5.27], [9.317, 5.379, -5.295], [7.774, 0.899, -4.704], [9.32, 3.592, -4.678], [10.865, 6.269, -4.669], [1.542, 0.894, -4.706], [3.106, 3.581, -4.668], [4.662, 6.28, -4.707], [4.659, 0.899, -4.673], [6.215, 3.586, -4.666], [7.77, 6.27, -4.674], [7.765, 0.897, -2.781], [9.318, 3.586, -2.781], [10.871, 6.276, -2.781], [1.553, 0.897, -2.781], [3.106, 3.586, -2.781], [4.659, 6.276, -2.781], [4.659, 0.897, -2.781], [6.212, 3.586, -2.781], [7.765, 6.276, -2.781], [0.0, 0.0, -2.193], [10.871, 2.69, -2.193], [12.424, 5.38, -2.193], [7.765, 8.069, -2.193], [4.659, 2.69, -2.193], [6.212, 5.38, -2.193], [10.871, 8.069, -2.193], [7.765, 2.69, -2.193], [9.318, 5.38, -2.193], [0.0, 0.0, -0.294], [10.871, 2.69, -0.294], [12.424, 5.38, -0.294], [7.765, 8.069, -0.294], [4.659, 2.69, -0.294], [6.212, 5.38, -0.294], [10.871, 8.069, -0.294], [7.765, 2.69, -0.294], [9.318, 5.38, -0.294], [7.765, 0.897, 0.294], [9.318, 3.586, 0.294], [10.871, 6.276, 0.294], [1.553, 0.897, 0.294], [3.106, 3.586, 0.294], [4.659, 6.276, 0.294], [4.659, 0.897, 0.294], [6.212, 3.586, 0.294], [7.765, 6.276, 0.294], [7.765, 0.897, 2.193], [9.318, 3.586, 2.193], [10.871, 6.276, 2.193], [1.553, 0.897, 2.193], [3.106, 3.586, 2.193], [4.659, 6.276, 2.193], [4.659, 0.897, 2.193], [6.212, 3.586, 2.193], [7.765, 6.276, 2.193], [0.0, 0.0, 2.781], [10.871, 2.69, 2.781], [12.424, 5.38, 2.781], [7.765, 8.069, 2.781], [4.659, 2.69, 2.781], [6.212, 5.38, 2.781], [10.871, 8.069, 2.781], [7.765, 2.69, 2.781], [9.318, 5.38, 2.781], [-0.001, -0.001, 4.689], [10.872, 2.687, 4.68], [12.427, 5.38, 4.681], [7.762, 8.074, 4.68], [4.658, 2.692, 4.683], [6.205, 5.379, 4.681], [10.876, 8.07, 4.683], [7.765, 2.683, 4.683], [9.32, 5.381, 4.686], [7.768, 0.892, 5.285], [9.321, 3.58, 5.252], [10.881, 6.277, 5.262], [1.55, 0.896, 5.284], [3.103, 3.589, 5.273], [4.657, 6.278, 5.289], [4.661, 0.897, 5.262], [6.213, 3.585, 5.264], [7.755, 6.28, 5.251], [9.317, 3.575, 7.143], [7.745, 6.283, 7.14], [10.889, 6.281, 7.162], [4.671, 0.903, 7.159], [6.214, 3.577, 7.166], [3.105, 3.593, 7.176], [1.546, 0.896, 7.193], [4.656, 6.276, 7.202], [7.763, 0.893, 7.201], [9.308, 5.385, 7.646], [3.116, 0.005, 7.743], [4.651, 2.694, 7.738], [7.774, 2.694, 7.74], [6.211, 5.369, 7.758], [10.87, 2.692, 7.773], [10.863, 8.062, 7.758], [3.112, 5.376, 7.802], [4.661, 8.066, 7.82], [9.31, 5.4, 9.492], [3.214, 0.027, 9.618], [4.663, 2.705, 9.642], [6.236, 5.272, 9.651], [10.828, 2.75, 9.67], [7.797, 2.727, 9.654], [10.847, 8.015, 9.682], [12.374, 5.375, 9.731], [9.243, 0.032, 9.736], [7.774, 6.274, 10.238], [9.311, 3.675, 10.236], [10.795, 6.23, 10.243], [7.702, 0.933, 10.267], [6.208, 3.516, 10.272], [4.689, 0.956, 10.307], [1.603, 0.884, 10.343], [3.12, 3.561, 10.362], [4.714, 6.246, 10.383], [6.368, 7.153, 11.854], [6.414, 1.689, 12.083], [9.395, 5.138, 12.243], [2.742, 2.007, 12.216], [4.291, 4.984, 12.556], [4.363, 0.064, 13.789], [6.799, 4.01, 13.889], [4.646, 7.706, 14.02], [11.468, 4.04, 14.016], [9.161, 2.511, 14.632], [11.422, 6.808, 14.669], [6.957, 6.599, 14.92], [4.564, 2.603, 14.964], [4.489, 5.299, 15.873], [2.174, 1.288, 15.877], [9.228, 5.269, 15.825], [6.886, 1.284, 15.908], [9.186, 7.988, 16.887], [6.898, 3.955, 16.88], [13.849, 7.966, 16.863], [11.475, 3.988, 16.865], [11.515, 6.66, 17.892], [9.178, 2.59, 17.887], [6.853, 6.652, 17.973], [4.518, 2.634, 17.966], [2.195, 1.288, 18.94], [4.506, 5.294, 18.959], [6.83, 1.262, 18.915], [9.19, 5.312, 18.931], [9.17, 8.004, 19.997], [6.833, 3.964, 19.99], [13.834, 7.988, 19.978], [11.49, 3.968, 19.994], [9.15, 2.572, 20.968], [11.522, 6.699, 21.045], [4.504, 2.605, 21.091], [6.836, 6.686, 21.031]]}}], "notes_on_the_results": {"notes": ["in all of its cells the two crystals have mixed, so the interface isn't abrupt: the barrier there is that of the mixed layer found, and not of the contact's own crystal and face, and the interface energy includes the heat of that reaction, as far as this thin cell and short search let it go", "the search could add or remove atoms at the chemical potentials given, as if from a reservoir, and the interface energy includes what that gained; had the two crystals been their only source, with pure elements left over, the same cells would give 1.90 J/m², or less if those elements reacted in turn"]}, "run_times": ["structure search with the learned potential PET-MAD, 2 runs (165 to 214 atoms): 698 to 774 s each on 16 vCPUs (AMD EPYC).", "r²SCAN relaxation in our DFT code, 2 runs (165 to 214 atoms): 173 to 289 s each on 16 vCPUs (AMD EPYC).", "r²SCAN single point in our DFT code (165 atoms): 399 s on 16 vCPUs (AMD EPYC).", "r²SCAN single point in our DFT code (214 atoms): 328 s on 16 vCPUs (Intel Xeon)."]}